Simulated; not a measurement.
{"formula": "HfTiMnCo", "space_group": "F-43m", "property": "magnetic ground state among collinear orders", "method": {"name": "r²SCAN", "program": "dft", "known_error": "On metals of V to Ni other than oxides and halides in our tests, it told rightly whether a magnet has a net moment or is an antiferromagnet in 82 of 96, made strong magnets' net moments 14% too large on average, and gave moments to 13 of 22 that have no magnetic order. Its competing phases and elements may have used any of our builds. Put on one zero, their energies agreed within 0.13 meV per atom in nine of ten, but about one magnetic run in fifty ended in another state."}, "notes": ["The moments are spins alone, and a site's is that within a sphere whose radius is about 0.4 of its atom's shortest bond.", "The values with spin–orbit coupling rest on a further run, with no atom moved and the spins started along c. All the others leave it out.", "r²SCAN puts the magnetic metals Cr, Fe and Co too low in energy beside many of their compounds, so one that has been made can seem unstable, most of all where that element is among its competing phases.", "Plain r²SCAN's moments in the antiferromagnetic metals that we tested were about right where the measured ones are large, but 1 to 2 μB too high where those are about 2 μB or less. Plain r²SCAN also gives moments, small or large, to many metals that have no magnetic order."], "caution": "Some of these results are doubtful; see the notes after them.", "structure": {"cell": {"a": 6.112}, "sites": [["Hf", "4a", 0, 0, 0], ["Ti", "4b", 0.5, 0.5, 0.5], ["Mn", "4c", 0.25, 0.25, 0.25], ["Co", "4d", 0.75, 0.75, 0.75]], "relaxed_in": "r²SCAN", "starting_structure": "a calculated one from the Alexandria database"}, "values": {"magnetic_order": "antiferromagnetic", "kind_of_order_is_decided_in_this_method": true, "net_moment_μB_per_formula_unit": 0.0, "site_moments_μB": {"Mn": [0.36, -0.36], "Co": [1.05, -1.05]}, "with_spin_orbit": {"sizes_of_spin_moments_μB": {"Mn": 0.36, "Co": 1.03}}, "without_it_on_the_same_k_points": {"sizes_of_spin_moments_μB": {"Mn": 0.36, "Co": 1.04}}, "list_of_orders": [{"order": "the ground state's order (spins opposed in 2/3 of the Co–Co pairs at 4.32 Å and none at 6.11 Å)", "energy_meV_per_magnetic_atom": -37}, {"order": "spins opposed in 2/3 of the Co–Co pairs at 4.32 Å and 1/3 at 6.11 Å", "energy_meV_per_magnetic_atom": -1.5}, {"order": "parallel spins", "energy_meV_per_magnetic_atom": 0}, {"order": "no moments", "energy_meV_per_magnetic_atom": 47}]}, "ground_state": {"method": "r²SCAN", "program": "dft", "energy_above_hull_meV_per_atom": 85}, "notes_on_the_results": {"notes": ["By their coarse meshes of k-points, the list's energies can be several meV off.", "Spins are opposed in 2/3 of the Co–Co pairs at 4.32 Å and in none at 6.11 Å. The spins form alternating (100) layers, 3.1 Å apart.", "This is the lowest state found from ten collinear starts. The list's distances and energies, per Co, are from rougher runs with fewer k-points, on the structure relaxed from parallel spins. With the two compared states relaxed and with the full k-points, this state lies 42 meV per Co below parallel spins."]}}